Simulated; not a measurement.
{"formula": "Na3Sn2ClF6", "space_group": "R-3c", "property": "relaxed structure and ground state", "method": {"name": "r²SCANh", "program": "dft", "in_general": "The crystal is relaxed with density functional theory in a plane-wave PAW code, using r²SCANh, a hybrid of r²SCAN with a tenth of exact exchange, with spin. DFT starts from a learned potential's guess (PET-MAD or PET-OMat) where that lies near the starting structure, and from the starting structure too where the guess goes far. A few collinear magnetic orders are tried wherever a moment survives, and the relaxation keeps the starting symmetry unless such an order lowers it. All this is at 0 K, for perfectly ordered crystals, without zero-point energy, spin–orbit coupling, a Hubbard U or long-range dispersion forces. Here r²SCAN relaxes each crystal first and searches its magnetic orders. r²SCANh then relaxes it again on a coarser k-mesh, and its energy is corrected to the usual mesh by the change that r²SCAN shows between the two. That leaves an error of about 2 meV per atom in an insulator, and up to 20 in a metal. Where both functionals give a crystal no moments and a gap of over 0.15 eV, and r²SCAN shows that the coarser mesh displaces its structure, that is corrected in the same way."}, "structure": {"cell": {"a": 5.714, "c": 43}, "sites": [["Na", "6b", 0, 0, 0], ["Na", "12c", 0, 0, 0.1844], ["Sn", "12c", 0, 0, 0.1083], ["Cl", "6a", 0, 0, 0.25], ["F", "36f", 0.0443, 0.4185, 0.3069]], "relaxed_in": "r²SCANh", "starting_structure": "a calculated one from the Materials Cloud three-dimensional crystals database, as copied in the data set Massive Atomic Diversity", "before_relaxation": {"space_group": "R-3c", "cell": {"a": 5.726, "c": 43.025}, "sites": [["Na", "6b", 0, 0, 0], ["Na", "12c", 0, 0, 0.1845], ["Sn", "12c", 0, 0, 0.1072], ["Cl", "6a", 0, 0, 0.25], ["F", "36f", 0.0418, 0.4178, 0.3062]]}}, "values": {"volume_Å3_per_atom": 16.89, "density_g_per_cm3": 3.74, "formation_energy_eV_per_atom": -2.586, "band_gap_eV": 4.28, "least_direct_gap_eV": 4.52, "magnetic_order": "none"}, "notes_on_the_results": {"notes": ["Relaxed Na₃Sn₂ClF₆: space group R-3c, 24 atoms in the primitive cell, 16.89 Å³ per atom, 3.74 g/cm³", "Neighbours: Na1 has 6 F at 2.27 Å [NaF₆ octahedron, angles 83 to 97°]. Na2 has 6 F (3 at 2.31 and 3 at 2.45 Å) and 1 Cl at 2.82 Å. Sn has 3 F at 2.07 Å [SnF₃ trigonal pyramid]. Cl has 2 Na at 2.82 Å (180° apart). F has 1 Sn at 2.07 Å and 3 Na (1 at 2.27, 1 at 2.31 and 1 at 2.45 Å). The shortest Na–Sn distance is 3.27 Å, Na–Na 3.39 Å and Sn–Sn 3.93 Å.", "Formation energy: −2.586 eV per atom, from bcc Na (space group Im-3m), grey Sn (space group Fd-3m), Cl₂ molecules and F₂ molecules.", "Magnetism: no moments.", "r²SCAN had relaxed the crystal to 16.93 Å³ per atom.", "Band gap (r²SCANh): 4.28 eV, indirect, from the zone-boundary point k = (0, 0.5, 1) to a point near k = (0.33, 0.33, 0). The least direct gap is 4.52 eV, at a point near k = (0.28, 0.36, 1). On this structure r²SCAN's gap is 3.67 eV, and its least direct gap is 3.90 eV. Here k is in the reciprocal axes of the conventional cell."]}, "run_times": {"this_calculation": ["The learned potential PET-MAD, first guess at the structure, which DFT may not use (24 atoms): 10 s on 4 vCPUs (Intel Xeon).", "r²SCAN single point, 4 runs (24 atoms): from 5 s (16 k-points) to 14 s (32 k-points, spin-polarised) on 4 vCPUs (AMD EPYC), summing to 44 s.", "r²SCAN relaxation (24 atoms, 32 k-points, 4 steps): 5 s on 16 vCPUs (AMD EPYC).", "r²SCANh relaxation (24 atoms, 16 k-points, 4 steps): 71 s on 16 vCPUs (Intel Xeon).", "r²SCAN single point with band energies, 3 runs (24 atoms, 32 k-points): from 7 s (bands at 19 k-points) to 12 s (bands at 41 k-points) on 16 vCPUs, summing to 30 s.", "r²SCANh single point with band energies (24 atoms, 16 k-points, bands at 3 k-points): 36 s on 16 vCPUs (Intel Xeon).", "Together these used 41 vCPU-minutes."]}}